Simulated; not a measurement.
{"formula": "LiBr", "space_group": "Fm-3m", "property": "the band gap as a Kohn–Sham gap plus an explicit derivative discontinuity", "method": {"name": "the GLLB-SC potential, starting from the crystal as relaxed in r²SCAN", "program": "GPAW 26.7.0", "run_in": "GLLB-SC", "in_general": "Kuisma and colleagues' potential (2010) models exact exchange, and jumps when an electron is added. It runs self-consistently on the ground state's structure, in any antiferromagnetic order, without spin–orbit coupling. Against measured gaps (Tran and Blaha's list, 2017), at measured cells, ours err by 0.35 eV without bias for 29 common s–p semiconductors. They average 0.8 eV too high for 19 wide-gap insulators, and 0.9 too low for four copper(I) compounds. GPAW gives the levels and the discontinuity, and our own scripts find the band edges. Any check in JDFTx uses pseudopotentials from an atomic solver of our own, since it can't read GPAW's files."}, "structure": {"cell": {"a": 5.481}, "sites": [["Li", "4a", 0, 0, 0], ["Br", "4b", 0.5, 0.5, 0.5]], "relaxed_in": "r²SCAN", "starting_structure": "a measured one from the Crystallography Open Database"}, "values": {"band_gap_in_GLLB-SC_in_eV": 8.37, "excess_of_the_least_direct_gap_over_the_band_gap_in_GLLB-SC_in_eV": 0}, "notes_on_the_results": {"notes": ["Band gap in GLLB-SC, by GPAW, on the structure that r²SCAN gave: 8.37 eV, direct, at Γ.", "The Kohn–Sham levels lie 5.88 eV apart, and the derivative discontinuity raises the empty ones by 2.49 eV.", "Band gap in r²SCAN itself, by our DFT code in the ground state: 5.87 eV, direct, at Γ."]}, "run_times": {"this_calculation": ["GPAW, GLLB-SC ground state and band-edge search (2 atoms, 6×6×6 k-mesh): 14 s on 16 vCPUs (AMD EPYC)."]}}